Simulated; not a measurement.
{"formula": "Mg8Zn2In", "space_group": "Immm", "property": "plasma frequency and Fermi velocity", "method": {"name": "r²SCAN", "program": "The DFT code and BoltzTraP2 26.3.1", "known_error": "In our tests on 28 metals, its plasma frequencies missed the measured ones by 13% in the median and were mostly too high, most of all in the magnets Fe and FeSn, at 1.7 and 2.6 times the measured."}, "notes": ["BoltzTraP2 interpolated the bands from 2887 irreducible k-points. The sums over the Fermi surface are at 300 K, without spin–orbit coupling. The plasma frequency is Drude's, unscreened. All electrons are taken to have one mean free path λ, which isn't calculated. Correlations that make electrons heavier are left out."], "values": {"plasma_frequency_eV": 5.86, "rms_fermi_velocity_1e5_m_per_s": 9.42, "resistivity_times_mean_free_path_1e-16_ohm_m2": 14.1, "lowest_plasma_frequency_eV": 5.63, "highest_plasma_frequency_eV": 6.19, "resistivity_times_mean_free_path_along_best_axis_1e-16_ohm_m2": 12.9, "resistivity_times_mean_free_path_along_worst_axis_1e-16_ohm_m2": 15.8}, "structure": {"cell": {"a": 4.549, "b": 7.319, "c": 13.775}, "sites": [["Mg", "4g", 0, 0.2994, 0], ["Mg", "4i", 0, 0, 0.1569], ["Mg", "8l", 0, 0.2202, 0.3371], ["Zn", "4j", 0.5, 0, 0.3156], ["In", "2b", 0, 0.5, 0.5]], "relaxed_in": "r²SCAN", "starting_structure": "a calculated one from the Alexandria database"}, "ground_state": {"method": "r²SCAN", "program": "dft", "energy_above_hull_meV_per_atom": 32, "magnetic_order": "none"}, "notes_on_the_results": {"notes": ["The plasma frequency is 6.19 eV along a, 5.76 along b and 5.63 along c, with a root mean square of 5.86. On their own k-mesh, these sums have 0.31 states per eV and atom at the Fermi level.", "The resistivity times λ is 12.9 × 10⁻¹⁶ Ω m² along a, 14.0 along b and 15.8 along c, with a harmonic mean of 14.1."]}, "run_times": {"this_property": ["r²SCAN single point with band energies, 10 runs (11 atoms, 192 k-points): from 10 s (bands at 159 k-points) to 33 s (bands at 1,444 k-points) on 16 vCPUs (AMD EPYC), summing to 3.3 min.", "BoltzTraP2, band interpolation and Boltzmann transport, 5 runs (11 atoms, 8 bands): from 15 s (159 irreducible k-points) to 69 s (2,887 irreducible k-points) on 4 vCPUs, summing to 2.3 min.", "Together these used 61 vCPU-minutes."]}}